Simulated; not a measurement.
{"material": "amorphous Sn₆₀Al₂₆In₁₄ oxide", "family": "amorphous oxide semiconductors", "design": {"base": "Sn", "second": "In", "second_percent": 14, "third": "Al", "third_percent": 26, "fourth": null, "fourth_percent": 0}, "nominal_atomic_percent": {"Al": 9.29, "In": 5.0, "O": 64.29, "Sn": 21.43}, "method": "The learned potential PET-MAD-S 1.6 cooled 6 melts of about 98 atoms (starting temperature 3500 to 3700 K) at 76 to 82 K/ps, with its pressure corrected to DFT's, to 45% of their starting temperature, and then to 300 K in a few ps. r²SCAN+rVV10 then relaxed each glass's atoms and volume at 0 K. Springs kept the hot anions from pairing. So fast a quench leaves more disorder than a real glass has, and the composition may really crystallise or unmix. VASP then calculated the cells in r²SCAN+rVV10 at one k-point, without spin. A cell counts as relaxed if no force is over 0.15 eV/Å. A learned potential proposes how the ions follow a strain or a field, and directions in which it slides are pinned. That can leave one cell's modulus a fifth too high. The moduli are Voigt's averages, an upper bound. Neighbours are counted within 1.32 times the cation's usual distance to its three nearest anions, and their means are over the cations. The mean bond length averages each kind of bond's median. The formation energy is from the elements' crystals and molecules, whose runs had their own cutoff and k-meshes, with no correction. The electrons' responses are plain r²SCAN's. ε∞ is from our DFT code, by perturbation theory on a 3×3×3 mesh, with the cells as VASP had relaxed them. The ions' part of κ is VASP's, with Born charges from a finite field at one k-point. The spectrum is VASP's, of independent electrons on a 3×3×3 mesh, with the empty bands raised by HSE06's shift. Tauc's line is fitted where α is 30,000 to 200,000 per cm, and no gap is given where it ends well below the cells' lowest transitions. The index is at 633 nm, from our DFT code's ε∞, with that spectrum's dispersion.", "check_against_measurements": {"summary": "Against measurements on dense films and bulk glasses of oxides and oxynitrides, this method's mean error, and its root-mean-square error in a change, were: density 1% low and 5% (45 cases); Young's modulus 18% low and 21% (29 cases); index 1% high and 3% (34 cases); dielectric constant κ 3% low and 37% (76 cases); Tauc gap 13% low and 23% (31 cases, and 1 with no value). Over amorphous materials of all sorts, they were 1% high and 2% for 50 bond lengths, and 1% high and 13% for 53 coordination numbers. No formation energy or thermal conductivity was compared. Those cases had ε∞ from VASP's finite field at one k-point, so the index and κ with our DFT code's ε∞ haven't been compared with measurements.", "properties": {"density": {"bar": "met", "least_change_taken_as_resolved": "12%"}, "Young's modulus": {"bar": "missed, with an error in a change of 21% (23% among films), against a bar of 11% and 64% for predicting no change", "least_change_taken_as_resolved": "26%"}, "refractive index": {"bar": "missed, with an error in a change of 4.1% among films, against a bar of 3.5% and 19% for predicting no change", "least_change_taken_as_resolved": "7%"}, "dielectric constant κ": {"bar": "missed, with an error in a change of 37% (45% among films), against a bar of 15% and 90% for predicting no change", "least_change_taken_as_resolved": "57%"}, "mean bond length": {"bar": "missed, with an error in a change of 2.7% among films, against a bar of 2% and 22% for predicting no change", "least_change_taken_as_resolved": "4%"}, "mean coordination number": {"bar": "missed, with an error in a change of 13% (15% among films), against a bar of 10% and 69% for predicting no change", "least_change_taken_as_resolved": "17%"}}}, "density_g_per_cm3": {"mean": 5.967, "standard_error": 0.035, "cells": 6}, "youngs_modulus_gpa": {"mean": 137.623, "standard_error": 4.337, "cells": 6}, "refractive_index": {"mean": 2.032, "standard_error": 0.007, "cells": 4}, "static_dielectric_constant": {"mean": 13.165, "standard_error": 0.442, "cells": 4}, "mean_coordination": {"mean": 5.548, "standard_error": 0.029, "cells": 6}, "mean_bond_length_angstrom": {"mean": 2.025, "standard_error": 0.003, "cells": 6}, "formation_energy_ev_per_atom": {"mean": -2.089, "standard_error": 0.008, "cells": 6}, "reuss_lower_bound_on_youngs_modulus_gpa": 130.164, "neighbours": {"Al": {"O": {"number": 4.87, "median_distance_angstrom": 1.841}}, "In": {"O": {"number": 5.633, "median_distance_angstrom": 2.16}}, "O": {"Al": {"number": 0.696, "median_distance_angstrom": 1.841}, "In": {"number": 0.447, "median_distance_angstrom": 2.16}, "Sn": {"number": 1.939, "median_distance_angstrom": 2.06}}, "Sn": {"O": {"number": 5.817, "median_distance_angstrom": 2.06}}}, "notes_on_the_results": {"remarks": ["HSE06's highest filled and lowest empty levels at Γ, which may be a defect's, lie 2.80, 2.68, 2.43, 2.70 eV apart in the cells. It puts the six levels on each side of the gap 1.15 eV further apart, on average, than r²SCAN does.", "No Tauc gap is given, since the fitted line ends below the cells' lowest transitions.", "The cells' own indices are 2.045, 2.014, 2.030, 2.037, and those cells' mean density is 5.957 g/cm³."]}, "run_times": ["r²SCAN response to a field in our DFT code, 4 runs (98 atoms): 25 to 35 s each on one H100."]}